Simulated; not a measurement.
{"reaction": "GeF2 → GeF + F", "what": "Loss of F from germanium difluoride as a radical, in the gas", "about": "Each species is calculated as one uncharged molecule in vacuum, in its lowest form found, whatever its form in a real solid, liquid or vapour. Molecules are chosen to fill series, and some have never been made.", "series": ["Loss of F from MF2 as a radical, in the gas", "Loss of X from GeX2 as a radical, in the gas", "Loss of F from GeFₙ as a radical, in the gas"], "method": {"program": "The DFT code, in Gaussian basis sets, with all electrons and scalar relativity (X2C).", "structures": "Shapes, conformers and spins were searched with the learned potential OrbMol-v2. The lowest few of each spin were then relaxed in PBE0-D3(BJ), which also gave the harmonic vibrations. That used x2c-TZVPPall on C and H, and the energies' basis on other atoms.", "energies": "Single points on those structures, each with a search for lower electronic states, in x2c-TZVPPall (quadruple zeta from K on) with added diffuse functions, and with no counterpoise correction. Open shells are unrestricted, and so is a singlet where that lowers it. Each species has the spin that is lowest in ωB97M-V, which is the main method. ωB97M(2) is a double hybrid.", "CCSD(T)": "On restricted Hartree–Fock orbitals, in x2c-TZVPPall, plus MP2's change on going to x2c-QZVPPall with added diffuse functions. Hf to Hg instead have cc-pwCVTZ-PP and cc-pwCVQZ-PP, with core potentials. The valence is correlated, with any shells just under it, and the rest is frozen. It isn't extrapolated to a complete basis.", "thermal_terms": "An ideal gas at 1 bar, of rigid rotors with PBE0-D3(BJ)'s unscaled harmonic vibrations. The entropy of modes under about 100 cm⁻¹ is damped by Grimme's formula. Only one conformer counts, so entropies and free energies of floppy molecules are rough. All the methods share these terms, and the spin–orbit shift.", "charges_and_bond_orders": "Intrinsic charges and spin populations come from the DFT code's own form of intrinsic atomic orbitals, and bond orders are Wiberg–Mayer indices in similar orbitals.", "spin_orbit_coupling": "Only degenerate radicals' first-order lowering is counted, from their PBE0 orbitals, or for a free atom from the DFT code's built-in PBE atom."}, "check_against_measurements": "On 36 measured main-group bond enthalpies (nearly all to H, halogens or alkyls, and none of them to Ga or In), ωB97M-V is off by a mean of 10 kJ/mol (3.1%), and passes the marks that were set beforehand. Its changes between like molecules are 18% off, and 40 of the 40 clear ones have the right sign. The other methods' mean errors are PBE0-D3(BJ) 4.7% on 39, r²SCAN-D4 5.4% on 39, ωB97M(2) 3.3%, CCSD(T) 3.3% on 38. Cases that the two ωB97M functionals were probably fitted to don't count for those.", "check_of_the_search": "Of 139 random reactions that were searched again, with 2.5 times the effort and other random starts, 0 of 263 species and 2 of 32 saddles came out over 4 kJ/mol lower. The largest fall in a barrier was 41 kJ/mol (13%). The reaction enthalpies moved by a mean of 0.1 kJ/mol (0.04%). That leaves out 1 whose repeat hadn't ended.", "products_less_reactants": {"enthalpy_at_298_K_kJ_per_mol": {"ωB97M-V": 548.2, "PBE0-D3(BJ)": 536.4, "r²SCAN-D4": 550.4, "ωB97M(2)": 551.2, "CCSD(T)": 545.4}, "agreement": "The 5 values agree on its sign. They span 15 kJ/mol, or 3% of ωB97M-V's.", "its_parts_kJ_per_mol": {"ωB97M-V electronic energy": 557.2, "spin–orbit shift": -7.2, "PBE0-D3(BJ) zero-point energy": -5.6, "heating to 298 K": 3.8}, "PBE0-D3(BJ)_entropy_at_298_K_J_per_mol_K": 122, "ωB97M-V_Gibbs_energy_at_1_bar_kJ_per_mol": {"298 K": 512, "500 K": 487, "700 K": 461}, "D3(BJ)_dispersion's_part_of_PBE0's_value_kJ_per_mol": 1.3}, "the_broken_bond_in_PBE0-D3(BJ)": {"ligand": "F", "distances_Å": {"Ge–F": 1.742}, "bond_order": 0.76, "relaxed_force_constant_N_per_m": 398, "ligand's_intrinsic_charge_e": -0.55, "ligand's_Bader_charge_e": -0.73, "electronic_energy_to_part_the_unrelaxed_fragments_kJ_per_mol": 545, "their_relaxation_afterwards_kJ_per_mol": {"the rest": 0, "the ligand": 0}}, "ceilings_on_the_rate": {"method": "A rough ceiling, as no path was searched: the equilibrium constant, times the rate at which the two products would rejoin if every collision of hard spheres 5 Å across did so, and at most kT/h. A barrier to rejoining, a change of spin or the need to line up makes the real rate lower, perhaps by powers of ten. It's the forward rate alone, in the high-pressure limit, so a small molecule at a reactor's pressure can be far slower, and a surface far faster. The rates aren't checked against measurements, and an error of 10 kJ/mol changes one 8-fold at 300 °C. The methods share their entropies, whose error can be tenfold too, and isn't in the spread.", "200 °C": {"log10_of_the_rate_per_s": {"ωB97M-V": -44.1, "PBE0-D3(BJ)": -42.8, "r²SCAN-D4": -44.4, "ωB97M(2)": -44.5, "CCSD(T)": -43.8}, "spread_across_methods_in_powers_of_ten": 1.6, "in_ωB97M-V": {"set_by": "the products' parting", "ΔH_kJ_per_mol": 550, "log10_of_the_prefactor_of_exp(−ΔH/RT)_per_s": 16.5}}, "300 °C": {"log10_of_the_rate_per_s": {"ωB97M-V": -33.6, "PBE0-D3(BJ)": -32.5, "r²SCAN-D4": -33.8, "ωB97M(2)": -33.9, "CCSD(T)": -33.3}, "spread_across_methods_in_powers_of_ten": 1.4, "in_ωB97M-V": {"set_by": "the products' parting", "ΔH_kJ_per_mol": 550, "log10_of_the_prefactor_of_exp(−ΔH/RT)_per_s": 16.6}}, "400 °C": {"log10_of_the_rate_per_s": {"ωB97M-V": -26.2, "PBE0-D3(BJ)": -25.2, "r²SCAN-D4": -26.3, "ωB97M(2)": -26.4, "CCSD(T)": -26.0}, "spread_across_methods_in_powers_of_ten": 1.2, "in_ωB97M-V": {"set_by": "the products' parting", "ΔH_kJ_per_mol": 551, "log10_of_the_prefactor_of_exp(−ΔH/RT)_per_s": 16.6}}}, "species": [{"species": "GeF2", "name": "germanium difluoride", "formula": "F2Ge", "spin": "singlet", "spins_tried": ["singlet", "triplet"], "starts_relaxed": {"by the learned potential": 14, "by DFT, until clearly higher": 6}, "in_PBE0-D3(BJ)": {"bonds_to_the_centre": [{"ligand": "F", "count": 2, "distances_Å": {"Ge–F": 1.742}, "bond_order": 0.76, "relaxed_force_constant_N_per_m": 398, "ligand's_intrinsic_charge_e": -0.55}], "angles_degrees": {"F–Ge–F": [97]}, "centre's_charge_e": {"intrinsic": 1.09, "Bader": 1.46}, "dipole_moment_D": 2.6, "highest_filled_level_eV": -9.11, "orbital_gap_eV": 6.49, "zero_point_energy_kJ_per_mol": 9.6, "entropy_at_298_K_J_per_mol_K": 271, "strongest_harmonic_infrared_bands_[cm⁻¹,km/mol]": [[257, 12], [658, 145], [686, 101]], "atoms_Å": "Ge 0.000 0.000 0.000; F -1.581 -0.690 0.245; F 0.620 -1.236 -1.060"}}, {"species": "GeF", "name": "germanium monofluoride", "formula": "FGe", "spin": "doublet", "⟨S²⟩_in_ωB97M-V": 0.753, "spins_tried": ["doublet", "quartet"], "starts_relaxed": {"by the learned potential": 18, "by DFT, until clearly higher": 2}, "in_PBE0-D3(BJ)": {"bonds_to_the_centre": [{"ligand": "F", "count": 1, "distances_Å": {"Ge–F": 1.752}, "bond_order": 0.82, "relaxed_force_constant_N_per_m": 388, "ligand's_intrinsic_charge_e": -0.54}], "centre's_charge_e": {"intrinsic": 0.54, "Bader": 0.73}, "centre's_intrinsic_spin_population": 0.96, "dipole_moment_D": 1.84, "highest_filled_level_eV": -5.07, "orbital_gap_eV": 2.12, "zero_point_energy_kJ_per_mol": 4.0, "entropy_at_298_K_J_per_mol_K": 234, "strongest_harmonic_infrared_bands_[cm⁻¹,km/mol]": [[661, 117]], "atoms_Å": "Ge 0.000 0.000 0.000; F -0.222 0.794 1.546"}}, {"species": "F", "name": "fluorine atom", "formula": "F", "smiles": "[F]", "spin": "doublet", "⟨S²⟩_in_ωB97M-V": 0.752}], "run_times": ["search over shapes, conformers and spins, with the learned potential OrbMol-v2, 2 runs (2 to 3 atoms): 11 to 12 s each on 4 vCPUs (AMD EPYC).", "PBE0-D3(BJ) relaxations and vibrations, in the DFT code, 3 runs (1 to 3 atoms): 4 to 91 s each on 4 vCPUs (AMD EPYC).", "single points in four functionals, with PBE0's charges and bond orders, in the DFT code, 3 runs (1 to 3 atoms): 3 to 29 s each on 4 vCPUs (AMD EPYC).", "CCSD(T) in a triple-zeta basis, and MP2 in a quadruple-zeta one, in the DFT code, 3 runs (1 to 3 atoms): 4 to 10 s each on 4 vCPUs (AMD EPYC).", "PBE0-D3(BJ) single points of the two unrelaxed fragments, in the DFT code (2 atoms): 7 s on 4 vCPUs (AMD EPYC)."]}